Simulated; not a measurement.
{"formula": "HfZr2Fe4As4", "space_group": "Pm", "property": "electric field gradients and quadrupole couplings", "method": {"name": "r²SCAN", "program": "dft", "known_error": "In our tests on 74 crystals, none a known magnet or with a U, 83 quadrupole couplings lay typically 10% from the measured ones, but small ones can be far off, and in four salts with nearly degenerate d orbitals Fe's Mössbauer splittings were mostly 1.6 to 3 times too large."}, "notes": ["The gradients are for atoms at rest. Vzz is the tensor's principal value of largest size. A coupling is the size of eQVzz/h, for the isotope's tabulated quadrupole moment Q (Stone, IAEA, INDC(NDS)-0833, 2021). A site's number counts its element's sites in the structure's order.", "Spin–orbit coupling is left out, which can move the gradients at and beside Hf. In our tests it moved some heavy elements' by next to nothing, and Bi's in Bi₂Se₃ by over half.", "The gradients are those of the magnetic state, whose order, uneven filling of the orbitals or slight distortion can give a site a gradient or an asymmetry that the structure's symmetry forbids. Where it makes a site's atoms differ, the largest is given. An NQR line leaves out the hyperfine field of that order, which would split it.", "The remaining notes are on the crystal's structure and ground state.", "r²SCAN puts the magnetic metals Cr, Fe and Co too low in energy beside many of their compounds, so one that has been made can seem unstable, most of all where that element is among its competing phases.", "r²SCAN can give a metal moments that are too large, or that the real one lacks, and can choose the wrong order."], "caution": "Some of these results are doubtful; see the notes after them.", "structure": {"cell": {"a": 6.518, "b": 3.711, "c": 7.62, "beta": 89.78}, "sites": [["Hf", "1a", 0, 0, 0], ["Zr", "1a", 0.4914, 0, 0.843], ["Zr", "1b", 0.5865, 0.5, 0.4952], ["Fe", "1a", 0.4396, 0, 0.2279], ["Fe", "1a", 0.9191, 0, 0.6187], ["Fe", "1b", 0.1767, 0.5, 0.7201], ["Fe", "1b", 0.6712, 0.5, 0.1244], ["As", "1a", 0.2767, 0, 0.5204], ["As", "1a", 0.8181, 0, 0.3074], ["As", "1b", 0.2906, 0.5, 0.0545], ["As", "1b", 0.7988, 0.5, 0.8105]], "relaxed_in": "r²SCAN", "starting_structure": "a calculated one from the Open Quantum Materials Database"}, "values": {"sites": {"Hf": {"Vzz_1e21_V_per_m2": -8.39, "asymmetry": 0.2, "isotope": "177Hf", "quadrupole_coupling_size_MHz": 683, "highest_NQR_line_MHz": 146}, "Zr1": {"Vzz_1e21_V_per_m2": -3.74, "asymmetry": 0.56, "isotope": "91Zr", "quadrupole_coupling_size_MHz": 15.9, "highest_NQR_line_MHz": 4.53}, "Zr2": {"Vzz_1e21_V_per_m2": -5.04, "asymmetry": 0.8, "isotope": "91Zr", "quadrupole_coupling_size_MHz": 21.5, "highest_NQR_line_MHz": 5.86}, "Fe1": {"Vzz_1e21_V_per_m2": -2.49, "asymmetry": 0.15}, "Fe2": {"Vzz_1e21_V_per_m2": -2.3, "asymmetry": 0.44}, "Fe3": {"Vzz_1e21_V_per_m2": -2.32, "asymmetry": 0.84}, "Fe4": {"Vzz_1e21_V_per_m2": -2.27, "asymmetry": 0.84}, "As1": {"Vzz_1e21_V_per_m2": 1.72, "asymmetry": 0.56, "Vzz_axis": "at 67° to its shortest bond (to Fe)", "isotope": "75As", "quadrupole_coupling_size_MHz": 12.9, "highest_NQR_line_MHz": 6.79}, "As2": {"Vzz_1e21_V_per_m2": -10.3, "asymmetry": 0.97, "isotope": "75As", "quadrupole_coupling_size_MHz": 77.7, "highest_NQR_line_MHz": 44.5}, "As3": {"Vzz_1e21_V_per_m2": 8.78, "asymmetry": 0.11, "Vzz_axis": "towards a neighbouring Fe", "isotope": "75As", "quadrupole_coupling_size_MHz": 66.0, "highest_NQR_line_MHz": 33.1}, "As4": {"Vzz_1e21_V_per_m2": 5.88, "asymmetry": 0.1, "Vzz_axis": "at 49° to its shortest bond (to Fe)", "isotope": "75As", "quadrupole_coupling_size_MHz": 44.2, "highest_NQR_line_MHz": 22.1}}}, "ground_state": {"method": "r²SCAN", "program": "dft", "energy_above_hull_meV_per_atom": 95, "magnetic_order": "antiferromagnetic"}, "notes_on_the_results": {"notes": ["By Löwdin's projections, As2's p orbital along the axis of Vzz holds 1.37 electrons, and the two across it 1.27 each on average; As3's p orbital along the axis of Vzz holds 1.28 electrons, and the two across it 1.34 each on average; As4's p orbital along the axis of Vzz holds 1.32 electrons, and the two across it 1.33 each on average. These counts move charge from anions to cations, so they compare only between sites with like neighbours, and to about 0.03 electron. In our tests an imbalance of under 0.2 electron followed the gradient poorly.", "At Hf, Zr1, Zr2, Fe1, Fe2, Fe3 and Fe4, a coarser mesh of k-points may change the gradient by up to a quarter, or by 0.04 × 10²¹ V/m² where it is small.", "Where the asymmetry is near 1, Vzz's sign and axis say little."]}, "run_times": {"this_property": ["r²SCAN single point with electric field gradients, 2 runs (22 atoms, spin-polarised): 3.9 min (240 k-points) and 10 min (504 k-points) on 16 vCPUs (Intel Xeon).", "r²SCAN single point (22 atoms, 240 k-points, spin-polarised): 4.1 min on 16 vCPUs (Intel Xeon).", "Together these used 4.9 vCPU-hours."]}}